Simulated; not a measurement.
{"formula": "SrSnO3", "space_group": "Imma", "property": "surface energy and band edges", "of": {"face": "(1 2 1)", "termination": "2 O, with O at 0.98 Å beneath it as cut"}, "method": {"name": "r²SCAN on a slab, with HSE06 for the band edges that are marked so", "program": "dft", "known_error": "In our tests on ten faces, ionisation energies were on average 0.4 eV off in HSE06 and 0.8 in r²SCAN, and up to 1.1 and 1.7 too low (MgO), and seven faces' affinities 0.3 and 0.4 eV off on average, and up to 0.9 and 1.2; the surface energy is untested."}, "notes": ["The band edges are the crystal's own, and leave out the face's states in the gap.", "The cut breaks 21.5 Sr–O (2.62 to 3.11 Å) and 8.6 Sn–O (2.06 Å) bonds per nm², for the two new faces together.", "The slab is bare and stoichiometric. A learned potential (PET-OMat) chose its cut and starting positions, from which r²SCAN relaxed it, with its middle held. A reconstruction may have been missed.", "The values leave out spin–orbit coupling.", "The remaining notes are on the crystal's structure and ground state.", "The gap in r²SCAN is typically 20 to 30% too narrow, by our tests."], "caution": "Some of these results are doubtful; see the notes after them.", "structure": {"cell": {"a": 5.717, "b": 8.05, "c": 5.763}, "sites": [["Sr", "4e", 0, 0.25, 0.4927], ["Sn", "4a", 0, 0, 0], ["O", "4e", 0, 0.25, 0.9267], ["O", "8g", 0.25, 0.0402, 0.25]], "relaxed_in": "r²SCAN", "starting_structure": "a calculated one from the Materials Project", "slab": {"atoms": 60, "thickness_A": 17.1, "surface_cell": {"a": 5.72, "b": 8.12, "gamma": 89.7}}}, "values": {"surface_energy_J_per_m2": 1.4, "ionisation_energy_eV": 6.85, "electron_affinity_eV": 4.29, "ionisation_energy_hse06_eV": 7.58, "electron_affinity_hse06_eV": 4.11, "gap_at_face_eV": 1.89, "filled_surface_states_above_valence_top_eV": 0.42, "empty_surface_states_below_conduction_bottom_eV": 0.25, "tensile_surface_stress_averaged_over_directions_N_per_m": 0.7, "outer_atoms_move_out_from_slab_middle_A": {"O": -0.15}}, "measured": ["Measured on SrSnO3 (Pnma): ionisation energy 7.923 eV (film, 11 nm, in situ UPS)."], "ground_state": {"method": "r²SCAN", "program": "dft", "energy_above_hull_meV_per_atom": 0, "magnetic_order": "none"}, "notes_on_the_results": {"notes": ["The surface stress isn't converged with thickness: a thinner slab gives 0.1 N/m."]}, "run_times": {"this_property": ["The learned potential PET-OMat, first guess at the structure, which DFT may not use (10 atoms): 9 s on 4 vCPUs (AMD EPYC).", "The learned potential PET-OMat, screening and relaxations of candidate slabs, 3 runs (at most 128 atoms): from 42 s (1 face) to 9.6 min (12 faces) on 16 vCPUs, summing to 13 min.", "r²SCAN relaxation in a fixed cell, 8 runs (cell with vacuum): from 44 s (40 atoms, 6 k-points, 6 steps) to 44 min (100 atoms, 6 k-points, 18 steps) on 16 vCPUs (AMD EPYC), summing to 58 min.", "r²SCAN single point, 11 runs (cell with vacuum): from 7 s (40 atoms, 6 k-points) to 3.9 min (100 atoms, 12 k-points) on 16 vCPUs, summing to 11 min.", "r²SCAN single point, 8 runs: from 7 s (10 atoms, 96 k-points) to 77 s (30 atoms, 16 k-points, cell with vacuum) on 4 vCPUs, summing to 4.8 min.", "r²SCAN single point with band energies, 4 runs (cell with vacuum): from 67 s (50 atoms, 16 k-points, bands at 24 k-points) to 17 min (100 atoms, 12 k-points, bands at 18 k-points) on 16 vCPUs, summing to 22 min.", "r²SCAN single point with band energies (10 atoms, 4×4×4 k-mesh, bands at 1 k-point): 7 s on 4 vCPUs (Intel Xeon).", "HSE06 single point with band energies (10 atoms, 4×4×4 k-mesh, bands at 1 k-point): 27 s on 16 vCPUs (AMD EPYC).", "HSE06 single point, 4 runs (cell with vacuum): from 2.2 min (30 atoms, 9 k-points) to 32 min (60 atoms, 6 k-points) on 16 vCPUs, summing to 45 min.", "Together these used 40 vCPU-hours.", "These runs were for 4 cuts of its faces together."]}}